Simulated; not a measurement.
{"formula": "Sn2SbO6", "space_group": "P4_2/mnm", "property": "Bader charges", "method": {"name": "r²SCAN, with Bader's analysis of the density", "program": "our DFT code", "known_error": "In our tests on over 100 crystals, our DFT code's and VASP's mean charges of an element differed by 0.01 e in the median, and by about 0.3 e at most, in perchlorates, where our DFT code's match a calculation with all the electrons."}, "notes": ["A Bader charge is not an oxidation state: in a salt it's usually smaller, and in an alloy it also counts how the atoms share the space.", "Our own script averages the atoms' charges, and gives any maximum of the density on a bond between two like atoms of a non-metal or metalloid to those atoms.", "Electrons between the atoms, as in an electride, count as an atom's unless the density has a maximum there.", "The values leave out spin–orbit coupling."], "caution": "The crystal's structure or ground state is in some doubt; see the notes after the results.", "structure": {"cell": {"a": 4.816, "c": 9.77}, "sites": [["Sn", "4e", 0, 0, 0.3334], ["Sb", "2a", 0, 0, 0], ["O", "4f", 0.3066, 0.3066, 0], ["O", "8j", 0.306, 0.306, 0.3323]], "relaxed_in": "r²SCAN", "starting_structure": "a calculated one from the Alexandria database"}, "values": {"mean_charges_e": {"Sn": 2.53, "Sb": 2.63, "O": -1.28}, "mean_basin_volumes_Å3": {"Sn": 10.5, "Sb": 11.5, "O": 13.5}}, "ground_state": {"method": "r²SCAN", "program": "our DFT code", "energy_above_hull_meV_per_atom": 108, "magnetic_order": "none"}, "notes_on_the_results": {"notes": ["The remaining notes are on the crystal's structure and ground state.", "By the formula's charges, its Sb has a partly filled s shell, so in the real crystal those ions may split into two valences and open a gap. In our tests BaBiO₃, SrBiO₃ and BiO₂ were metals with one Bi site, but had gaps in lower forms with two."]}, "run_times": {"this_property": ["Our DFT code, r²SCAN single point with Bader charges (18 atoms, 384 k-points): 35 s on 4 vCPUs (AMD EPYC)."]}}